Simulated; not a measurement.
{"formula": "NaCaBe2(BO3)2F", "space_group": "Cc", "property": "orbital make-up of the electronic states", "method": {"name": "r²SCAN, with Löwdin's projections of the states", "program": "our DFT code", "known_error": "In our tests on 61 crystals, our DFT code and VASP agreed within 0.05 eV on a centre and 1 point on a share nine times in ten, but another choice of orbitals often changes a share by 10 to 60% of itself, and typically moves a centre by 0.1 eV, or by 0.3 for an early metal's d and 0.7 for a metal's p."}, "notes": ["Our DFT code projects the states on free atoms' orbitals, made orthogonal by Löwdin's method, and our own script averages over energy, so counts and shares are approximate.", "A shell's centre is the mean energy of the middle 80% of its filled states, over all its element's atoms, and its marks are the means around their 10% and 90% points. Its count includes its share of the bonds, so a formally empty shell has one too.", "What a shell has below the lowest energy that is counted, as in the 2s bands of N, O and F, is left out, so its count can be short.", "Energies are from the valence-band top, and states are counted down to −12 eV. A shell may have gaps between its marks, so its centre is a mean and needn't be a level. Weight in a distant band can pull a mark far out, and the centre too.", "The shares of the highest filled and the lowest empty state are means over any states that are degenerate with them. Those within 0.3 eV can differ, since a flatter band nearby can outweigh that state.", "The empty d shell of Ca is projected on for the shares, and not for the counts.", "The d shell of Ca is wide enough to take in part of the neighbours' states, so its weight in the filled states can be too high.", "The remaining notes are on the crystal's structure and ground state.", "The gap in r²SCAN is typically 20 to 30% too narrow, by our tests."], "caution": "Some of these results are doubtful; see the notes after them.", "values": {"filled_shells": {"B 2p": {"electrons_per_atom": 1.1, "centre_eV": -4.07, "lower_mark_eV": -5.4, "upper_mark_eV": -2.6}, "O 2p": {"electrons_per_atom": 5.0, "centre_eV": -2.4, "lower_mark_eV": -5.7, "upper_mark_eV": -0.4}, "F 2p": {"electrons_per_atom": 5.6, "centre_eV": -4.27, "lower_mark_eV": -6.1, "upper_mark_eV": -2.3}}, "shares_within_0.3_eV_of_the_valence_band_top_percent": {"O 2p": 95, "Ca 3d": 1, "F 2p": 1, "the rest": 3}, "shares_within_0.3_eV_of_the_conduction_band_bottom_percent": {"Ca 3d": 8, "O 2p": 3, "B 2p": 2, "the rest": 87}, "shares_of_the_highest_filled_state_percent": {"O 2p": 96, "F 2p": 1, "the rest": 2}, "shares_of_the_lowest_empty_state_percent": {"Ca 3d": 7, "B 2p": 2, "O 2p": 1, "the rest": 90}}, "structure": {"cell": {"a": 4.625, "b": 8.007, "c": 14.153, "beta": 89.69}, "sites": [["Na", "4a", 0, 0.005, 0], ["Ca", "4a", 0.0119, 0.01, 0.2511], ["Be", "4a", 0.0072, 0.3189, 0.1135], ["Be", "4a", 0.0354, 0.3399, 0.8892], ["B", "4a", 0.0266, 0.3188, 0.3625], ["B", "4a", 0.4896, 0.1529, 0.1399], ["O", "4a", 0.1464, 0.4749, 0.3672], ["O", "4a", 0.1956, 0.1797, 0.3771], ["O", "4a", 0.2407, 0.2035, 0.8386], ["O", "4a", 0.2811, 0.3303, 0.6271], ["O", "4a", 0.3101, 0.2829, 0.1664], ["O", "4a", 0.3665, -0.0032, 0.1314], ["F", "4a", 0.1085, 0.3078, 0.0018]], "relaxed_in": "r²SCAN", "starting_structure": "a measured one from the Crystallography Open Database"}, "ground_state": {"method": "r²SCAN", "program": "our DFT code", "energy_above_hull_meV_per_atom": 13, "magnetic_order": "none"}, "notes_on_the_results": {"notes": ["The rest of the states lies in shells that aren't named, such as most elements' outer s, or in no orbital, as between the atoms. At the conduction-band bottom it is so large that the named shells are a poor description. Most metals' empty p shells aren't projected on, so their neighbours' counts and shares take in part of that weight."]}, "run_times": {"this_property": ["Our DFT code, r²SCAN single point with density of states, 2 runs (26 atoms, 108 k-points, 784-point k-mesh for the density of states): 57 to 60 s each on 16 vCPUs (AMD EPYC).", "Of these, the runs added for the analysis of the shells (methods run: r²SCAN) used 15 vCPU-minutes.", "Of these, the runs added for the analysis of the band edges (methods run: r²SCAN) used 16 vCPU-minutes.", "A calculation may also rest on runs that weren't added for it."]}}